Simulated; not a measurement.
{"formula": "BaCa2F8", "space_group": "C2/m", "property": "infrared spectrum", "method": {"name": "r²SCAN, from the harmonic vibrations at Γ and the Born charges", "program": "dft", "known_error": "In our tests of r²SCAN on 200 measured infrared and Raman lines of 41 crystals, half of the frequencies were within 1.6% and nine in ten within 7%, soft ones worst, but no intensity was compared with a measurement."}, "notes": ["By symmetry, the optical modes are 7Ag + 8Bg, seen in Raman spectra alone; and 6Au + 9Bu, seen in infrared spectra alone.", "Only a few kinds of bond are examined in naming a mode's motion, so it may also stretch others.", "The lines are at their harmonic, transverse frequencies, and a negative one is imaginary. Stability away from Γ wasn't calculated. Intensities are areas, averaged over directions and for a mole of the formula as it's written. A relative one has the largest as 100, and is null where symmetry forbids the line. Brackets give the direction of the field that is absorbed. Only the main shares of the kinetic energy are given.", "The remaining notes are on the crystal's structure and ground state.", "The gap of a halide in r²SCAN is typically 25 to 35% too narrow, by our tests."], "caution": "Some of these results are doubtful; see the notes after them.", "structure": {"cell": {"a": 6.823, "b": 11.217, "c": 4.233, "beta": 90.22}, "sites": [["Ba", "2a", 0, 0, 0], ["Ca", "4h", 0, 0.2863, 0.5], ["F", "4g", 0, 0.2399, 0], ["F", "4i", 0.4325, 0, 0.8631], ["F", "8j", 0.2071, 0.1208, 0.4954]], "relaxed_in": "r²SCAN", "starting_structure": "a calculated one from the Alexandria database"}, "values": {"infrared_active_lines": 15, "strongest_line_cm-1": null, "as_calculated_for_the_unstable_structure": {"strongest_line_cm-1": 273, "its_intensity_km_per_mol": 646, "total_intensity_km_per_mol": 2639, "highest_polar_longitudinal_frequency_cm-1": 524, "lines": [{"frequency_cm-1": -86, "symmetry": "Bg", "relative_intensity": null, "raman_active": true, "kinetic_energy": "F 96%", "motion": "turns F₂ groups"}, {"frequency_cm-1": 39, "symmetry": "Au (∥ b)", "relative_intensity": 0, "raman_active": false, "kinetic_energy": "F 90%", "motion": "shifts F₂ groups"}, {"frequency_cm-1": 68, "symmetry": "Bu (⊥ b)", "relative_intensity": 12, "raman_active": false, "kinetic_energy": "Ba 60%, F 32%"}, {"frequency_cm-1": 87, "symmetry": "Bu (⊥ b)", "relative_intensity": 21, "raman_active": false, "kinetic_energy": "F 61%, Ba 33%"}, {"frequency_cm-1": 92, "symmetry": "Bg", "relative_intensity": null, "raman_active": true, "kinetic_energy": "Ca 56%, F 44%"}, {"frequency_cm-1": 105, "symmetry": "Bu (⊥ b)", "relative_intensity": 4, "raman_active": false, "kinetic_energy": "F 61%, Ca 29%"}, {"frequency_cm-1": 107, "symmetry": "Bu (⊥ b)", "relative_intensity": 5, "raman_active": false, "kinetic_energy": "F 79%", "motion": "shifts F₂ groups"}, {"frequency_cm-1": 126, "symmetry": "Bg", "relative_intensity": null, "raman_active": true, "kinetic_energy": "F 91%"}, {"frequency_cm-1": 144, "symmetry": "Bu (⊥ b)", "relative_intensity": 2, "raman_active": false, "kinetic_energy": "F 81%", "motion": "shifts F₂ groups"}, {"frequency_cm-1": 147, "symmetry": "Au (∥ b)", "relative_intensity": 27, "raman_active": false, "kinetic_energy": "F 47%, Ba 45%"}, {"frequency_cm-1": 154, "symmetry": "Au (∥ b)", "relative_intensity": 0, "raman_active": false, "kinetic_energy": "F 92%"}, {"frequency_cm-1": 155, "symmetry": "Ag", "relative_intensity": null, "raman_active": true, "kinetic_energy": "F 64%, Ca 36%"}, {"frequency_cm-1": 168, "symmetry": "Ag", "relative_intensity": null, "raman_active": true, "kinetic_energy": "F 80%, Ca 20%"}, {"frequency_cm-1": 174, "symmetry": "Bg", "relative_intensity": null, "raman_active": true, "kinetic_energy": "F 83%, Ca 17%"}, {"frequency_cm-1": 209, "symmetry": "Bu (⊥ b)", "relative_intensity": 48, "raman_active": false, "kinetic_energy": "F 70%, Ca 30%"}, {"frequency_cm-1": 220, "symmetry": "Au (∥ b)", "relative_intensity": 1, "raman_active": false, "kinetic_energy": "F 99%"}, {"frequency_cm-1": 228, "symmetry": "Ag", "relative_intensity": null, "raman_active": true, "kinetic_energy": "F 98%", "motion": "turns F₂ groups"}, {"frequency_cm-1": 234, "symmetry": "Bg", "relative_intensity": null, "raman_active": true, "kinetic_energy": "F 84%, Ca 16%"}, {"frequency_cm-1": 240, "symmetry": "Ag", "relative_intensity": null, "raman_active": true, "kinetic_energy": "F 67%, Ca 33%"}, {"frequency_cm-1": 247, "symmetry": "Bg", "relative_intensity": null, "raman_active": true, "kinetic_energy": "F 99%"}, {"frequency_cm-1": 269, "symmetry": "Bu (⊥ b)", "relative_intensity": 20, "raman_active": false, "kinetic_energy": "F 97%"}, {"frequency_cm-1": 273, "symmetry": "Au (∥ b)", "relative_intensity": 100, "raman_active": false, "kinetic_energy": "Ca 63%, F 37%"}, {"frequency_cm-1": 315, "symmetry": "Ag", "relative_intensity": null, "raman_active": true, "kinetic_energy": "F 94%"}, {"frequency_cm-1": 318, "symmetry": "Bu (⊥ b)", "relative_intensity": 86, "raman_active": false, "kinetic_energy": "F 63%, Ca 37%"}, {"frequency_cm-1": 335, "symmetry": "Bg", "relative_intensity": null, "raman_active": true, "kinetic_energy": "Ca 72%, F 28%"}, {"frequency_cm-1": 342, "symmetry": "Au (∥ b)", "relative_intensity": 6, "raman_active": false, "kinetic_energy": "F 94%"}, {"frequency_cm-1": 364, "symmetry": "Ag", "relative_intensity": null, "raman_active": true, "kinetic_energy": "F 99%"}, {"frequency_cm-1": 455, "symmetry": "Bg", "relative_intensity": null, "raman_active": true, "kinetic_energy": "F 74%, Ca 26%"}, {"frequency_cm-1": 455, "symmetry": "Bu (⊥ b)", "relative_intensity": 74, "raman_active": false, "kinetic_energy": "F 74%, Ca 26%"}, {"frequency_cm-1": 612, "symmetry": "Ag", "relative_intensity": null, "raman_active": true, "kinetic_energy": "F 99%", "motion": "stretches F–F"}]}}, "ground_state": {"method": "r²SCAN", "program": "dft", "energy_above_hull_meV_per_atom": 87, "magnetic_order": "none"}, "notes_on_the_results": {"notes": ["The second strongest line, at 318 cm⁻¹, is 86% as strong as the strongest, so a small error could make them change places. No line or strength counts as a value, since the structure is unstable.", "The Born charges, as means over directions and each element's atoms, are 2.63 for Ba, 2.41 for Ca and −0.93 for F. A line's dipole needn't follow from the mean Born charges, since their principal values run from −1.69 to 0.45 for F.", "An imaginary frequency means that in r²SCAN the crystal would distort along that vibration. Moving the atoms along the vibration at 86i cm⁻¹ would lower the space group to P-1."]}, "run_times": {"this_property": ["r²SCAN DFPT Γ-point phonons, permittivity and Born charges with their ground state (11 atoms, 144 k-points, further k-points of its own for the field's response): 57 s on 16 vCPUs (Intel Xeon)."]}}